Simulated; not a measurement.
{"formula": "YPd3B", "space_group": "P4mm", "property": "orbital make-up of the electronic states", "method": {"name": "r²SCAN, with Löwdin's projections of the states", "program": "our DFT code", "known_error": "In our tests on 61 crystals, our DFT code and VASP agreed within 0.05 eV on a centre and 1 point on a share nine times in ten, but another choice of orbitals often changes a share by 10 to 60% of itself, and typically moves a centre by 0.1 eV, or by 0.3 for an early metal's d and 0.7 for a metal's p."}, "notes": ["Our DFT code projects the states on free atoms' orbitals, made orthogonal by Löwdin's method, and our own script averages over energy, so counts and shares are approximate.", "A shell's centre is the mean energy of the middle 80% of its filled states, over all its element's atoms, and its marks are the means around their 10% and 90% points. Its count includes its share of the bonds, so a formally empty shell has one too.", "Energies are from the Fermi level, and states are counted down to −12 eV, or −17 for Y 4d and B 2p. A shell may have gaps between its marks, so its centre is a mean and needn't be a level. Weight in a distant band can pull a mark far out, and the centre too.", "Densities of states are of both spins, and are converged to about 5%, except beside narrow peaks and in dips. Those at the Fermi level are averaged over about 0.1 eV, so beside a steep edge they take in its tail.", "The rest of the states lies in shells that aren't named, such as most elements' outer s, or in no orbital, as between the atoms. Most metals' empty p shells aren't projected on, so their neighbours' counts and shares take in part of that weight.", "The d shell of Y is wide enough to take in part of the neighbours' states, so its weight in the filled states and at the Fermi level can be too high."], "values": {"filled_shells": {"Y 4d": {"electrons_per_atom": 1.8, "centre_eV": -3.29, "lower_mark_eV": -6.1, "upper_mark_eV": -0.7}, "Pd 4d": {"electrons_per_atom": 9.2, "centre_eV": -3.87, "lower_mark_eV": -5.7, "upper_mark_eV": -2.2}, "B 2p": {"electrons_per_atom": 2.5, "centre_eV": -4.12, "lower_mark_eV": -6.3, "upper_mark_eV": -0.8}}, "states_at_the_fermi_level_per_eV_per_atom": 0.2, "mean_states_per_eV_per_atom_in_ranges_from_the_fermi_level": {"−1.5 to 0 eV": 0.3, "−0.3 to 0 eV": 0.19, "0 to 0.3 eV": 0.23, "0 to 1.5 eV": 0.55}, "shares_at_the_fermi_level_percent": {"Y 4d": 26, "Pd 4d": 24, "B 2p": 23, "the rest": 27}, "states_at_the_fermi_level_per_eV_per_atom_of_its_element": {"Y 4d": 0.25, "Pd 4d": 0.078, "B 2p": 0.23}}, "structure": {"cell": {"a": 3.985, "c": 4.909}, "sites": [["Y", "1a", 0, 0, 0], ["Pd", "1b", 0.5, 0.5, 0.1082], ["Pd", "2c", 0.5, 0, 0.5075], ["B", "1b", 0.5, 0.5, 0.6834]], "relaxed_in": "r²SCAN", "starting_structure": "a calculated one from the Open Quantum Materials Database"}, "ground_state": {"method": "r²SCAN", "program": "our DFT code", "energy_above_hull_meV_per_atom": 67, "magnetic_order": "none"}, "notes_on_the_results": {"notes": ["Within 1.5 eV of the Fermi level the density of states, per eV and atom and averaged over about 0.1 eV, is highest (0.83) at +1.10 eV. Within 1.5 eV of the Fermi level it is lowest (0.19) at −0.15 eV."]}, "run_times": {"this_property": ["Our DFT code, r²SCAN single point with density of states (5 atoms, 567 k-points, 4,046-point k-mesh for the density of states): 69 s on 4 vCPUs (Intel Xeon)."]}}